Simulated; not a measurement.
{"formula": "Nb6Cr5Fe", "space_group": "Immm", "property": "magnetic ground state among collinear orders", "method": {"name": "r²SCAN", "program": "dft", "known_error": "On metals of V to Ni other than oxides and halides in our tests, it told rightly whether a magnet has a net moment or is an antiferromagnet in 82 of 96, made strong magnets' net moments 14% too large on average, and gave moments to 13 of 22 that have no magnetic order. Its competing phases and elements may have used any of our builds. Put on one zero, their energies agreed within 0.13 meV per atom in nine of ten, but about one magnetic run in fifty ended in another state."}, "notes": ["The moments are spins alone, and a site's is that within a sphere whose radius is about 0.4 of its atom's shortest bond.", "A label such as Nb1 counts that element's sites, in the structure's order.", "Moments that are too large can reverse the polarisation's sign, as they do in iron.", "r²SCAN puts the magnetic metals Cr, Fe and Co too low in energy beside many of their compounds, so one that has been made can seem unstable, most of all where that element is among its competing phases.", "In our tests r²SCAN made most magnetic metals' net moments too large, a few by over half. A weak moment can be several times too large, and even a large one may not be real."], "caution": "Some of these results are doubtful; see the notes after them.", "values": {"magnetic_order": "ferrimagnetic", "kind_of_order_is_decided_in_this_method": false, "net_moment_μB_per_formula_unit": 2.77, "magnetisation_T": 0.18, "site_moments_μB": {"Nb1": -0.23, "Nb2": -0.27, "Cr1": 1.06, "Cr2": 1.09, "Cr3": 1.04, "Fe": -0.84}, "spin_polarisation_at_fermi_level_percent": -53, "list_of_orders": [{"order": "the ground state's order (spins opposed in none of the Cr1–Cr2 pairs at 3.09 Å, all of the Cr3–Fe pairs at 3.09 Å, none of the Cr2–Cr3 pairs at 3.09 Å and none of the Cr2–Cr2 pairs at 4.35 Å)", "energy_meV_per_magnetic_atom": -1.0}, {"order": "parallel spins (1.4 μB on Fe)", "energy_meV_per_magnetic_atom": 0}, {"order": "spins opposed in half of the Cr3–Fe pairs at 3.09 Å (0.7 μB on only 3/5 of the Cr and 1.5 μB on Fe)", "energy_meV_per_magnetic_atom": 11.1}]}, "structure": {"cell": {"a": 4.381, "b": 6.188, "c": 13.069}, "sites": [["Nb", "4g", 0, 0.2508, 0], ["Nb", "8l", 0, 0.2496, 0.3337], ["Cr", "2b", 0, 0.5, 0.5], ["Cr", "4i", 0, 0, 0.166], ["Cr", "4j", 0.5, 0, 0.3332], ["Fe", "2c", 0.5, 0.5, 0]], "relaxed_in": "r²SCAN", "starting_structure": "a guess, made by putting other elements into a known structure and scaling its cell"}, "ground_state": {"method": "r²SCAN", "program": "dft", "energy_above_hull_meV_per_atom": 154}, "notes_on_the_results": {"notes": ["By their coarse meshes of k-points, the list's energies can be several meV off.", "The polarisation is averaged over about 0.1 eV, and is negative since it favours the minority spin.", "The magnetic order is undecided, since the lowest states are too close to rank with confidence. One of them has a net moment of 3.2 μB per formula unit, and the values are for another. Spins are opposed in all of the Cr3–Fe pairs at 3.09 Å and in all of the Cr1–Fe pairs at 3.09 Å.", "This is the lowest state found from 49 collinear starts. The list's distances and energies, per Cr or Fe atom, are from rougher runs with fewer k-points, on the structure relaxed from parallel spins. With the two compared states relaxed and with the full k-points, this state lies 0.9 meV per Cr or Fe atom below parallel spins. The list leaves out further states, from +12.0 up."]}}